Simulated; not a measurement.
{"material": "amorphous Si₀.₆Sc₀.₄O₁.₈ on Si", "family": "amorphous insulators on silicon, germanium and other cubic channels", "design": {"channel": "Si", "host": "Si", "guest": "Sc", "share": 0.4, "nitrogen": 0}, "what": "one periodic stack of amorphous Si₀.₆Sc₀.₄O₁.₈ and Si(001), with two interfaces", "formula": "Sc18O97Si115", "method": "A stack is periodic, with two abrupt interfaces on Si(001), and has no native oxide, interlayer, hydrogen or fixed charge. The insulator has just enough extra anions to take the electrons of the faces' cut bonds. The insulator was melted and quenched between the faces by the learned potential PET-MAD, with every mass set to 25 u, under restraints that keep the channel whole, its back bonds free of anions, the anions apart and the film unpolarised. Then r²SCAN relaxed it for up to about eight steps at one k-point, with the channel's inner planes held, and lined up the two sides by the potentials at their atoms. The insulator's edges are medians over 6 cells of the glass alone, which PET-MAD quenched and r²SCAN relaxed. They are from PBE0 with 1/ε∞ of exact exchange, in one snapshot of PET-MAD's zero-point and 300 K vibrations. The channel's edges are HSE06's at r²SCAN's lattice, with the valence edge raised as spin–orbit coupling raises r²SCAN's. The code is our DFT code, but for the channel's lattice and spin–orbit shift and the glass's ε∞, which are VASP's.", "check_against_measurements": {"summary": "This method failed its check, against internal photoemission from one group on 12 channels and photoemission from seven groups on silicon. Between channels, a change in the insulator's conduction edge over the channel's valence edge was 0.68 eV off (root mean square), where 0.5 was allowed and predicting no change gives 0.70. A change of insulator was 0.69 eV off for electrons, against 0.64, and 0.87 for holes, against 0.92. Without silica, both were about twice as far off as predicting no change. Against internal photoemission, the conduction edges of insulators other than silica lay 0.5 eV too low on silicon, on average, and 0.5 eV too high on germanium. Barriers for holes were 0.7 eV too high on average, and Al₂O₃'s and HfO₂'s on silicon 0.9 to 2.3 eV too high. Nine of the alloy channels weren't compared, SiGe among them. The channel's gap, which the barrier for electrons subtracts, is unchecked, as are the density, the permittivity and the bonds.", "properties": {}}, "caveats": ["The potential feels no long-range field, and it sets where the ions near the interface end up, and so the interface's dipole. Melting eight pairs again in r²SCAN moved their mean barriers by up to 0.7 eV, and the standard errors leave that out.", "A stack has a gap if r²SCAN gives it over 0.3 eV at its one k-point. The others are averaged in, and the mean is unsound if they are the majority.", "By our own rule, a cell is partly crystallised if its cations' strongest Bragg peak is over half a perfect crystal's. Glassy ones have 0.15 to 0.4 of it, and some lie between.", "The hybrid's gaps of these glasses can miss those of real films by about 2 eV either way. Silica's is 9.9 eV against a measured 8.9 (Afanas'ev and Stesmans, 2000)."], "against_photoemission": "This very pair wasn't compared. In the check's Si₀.₆Hf₀.₄O₂ on Si, the insulator's conduction edge over the channel's valence edge is 0.28 eV above one group's measured value, and the barrier for holes is 1.22 eV above one group's measured value. In the check's SiO₂ on Si, the insulator's conduction edge over the channel's valence edge is 0.11 eV below the median of 3 series of measurements (whose values span 0.2 eV), and the barrier for holes is 1.13 eV above the median of 5 series of measurements (whose values span 0.5 eV). This design may miss by another amount.", "this_stack": {"electron_barrier_ev": 1.868, "hole_barrier_ev": 4.868, "r2scan_gap_at_one_k_point_ev": 1.261}, "mean_of_all_stacks": {"electron_barrier_ev": 2.176, "hole_barrier_ev": 4.56, "percent_with_a_gap": 80.0}, "partly_crystallised": false, "strongest_bragg_peak_of_the_cations": 0.222, "mean_atom_of_the_channel_faces": {"bonds_to_insulator_anions": 2.0, "bonds_to_insulator_cations": 0.0, "bonds_along_the_face": 0.0, "share_with_under_four_bonds": 0.0}, "largest_force_left_ev_angstrom": 0.166, "quench_ps": 14.1, "structure_from_learned_potential": {"lattice_angstrom": [[10.88, 0.0, 0.0], [0.0, 10.88, 0.0], [0.0, 0.0, 33.23]], "sites_fractional": [["Si", 0.0146, 0.0134, 0.3975], ["Si", 0.2285, 0.2092, 0.4092], ["Si", 0.0318, 0.5266, 0.4084], ["Si", 0.2396, 0.7309, 0.4061], ["Si", 0.526, 0.0377, 0.4105], ["Si", 0.7307, 0.2458, 0.4106], ["Si", 0.5066, 0.5437, 0.4112], ["Si", 0.8281, 0.7991, 0.417], ["Si", 0.1324, 0.3721, 0.3713], ["Si", 0.3808, 0.1267, 0.3663], ["Si", 0.137, 0.8746, 0.3641], ["Si", 0.3739, 0.6265, 0.3637], ["Si", 0.6224, 0.3922, 0.3726], ["Si", 0.8722, 0.1403, 0.3668], ["Si", 0.6434, 0.8794, 0.3772], ["Si", 0.8865, 0.6369, 0.3706], ["Si", 0.0036, 0.2581, 0.3274], ["Si", 0.2584, 0.0026, 0.3253], ["Si", 0.0044, 0.753, 0.3259], ["Si", 0.2502, 0.4955, 0.3268], ["Si", 0.5044, 0.2608, 0.3285], ["Si", 0.751, 0.0029, 0.3289], ["Si", 0.5095, 0.7585, 0.3298], ["Si", 0.7538, 0.5079, 0.3301], ["Si", 0.125, 0.125, 0.2865], ["Si", 0.375, 0.375, 0.2865], ["Si", 0.125, 0.625, 0.2865], ["Si", 0.375, 0.875, 0.2865], ["Si", 0.625, 0.125, 0.2865], ["Si", 0.875, 0.375, 0.2865], ["Si", 0.625, 0.625, 0.2865], ["Si", 0.875, 0.875, 0.2865], ["Si", 0.0, 0.0, 0.2456], ["Si", 0.25, 0.25, 0.2456], ["Si", 0.0, 0.5, 0.2456], ["Si", 0.25, 0.75, 0.2456], ["Si", 0.5, 0.0, 0.2456], ["Si", 0.75, 0.25, 0.2456], ["Si", 0.5, 0.5, 0.2456], ["Si", 0.75, 0.75, 0.2456], ["Si", 0.125, 0.375, 0.2046], ["Si", 0.375, 0.125, 0.2046], ["Si", 0.125, 0.875, 0.2046], ["Si", 0.375, 0.625, 0.2046], ["Si", 0.625, 0.375, 0.2046], ["Si", 0.875, 0.125, 0.2046], ["Si", 0.625, 0.875, 0.2046], ["Si", 0.875, 0.625, 0.2046], ["Si", 0.0, 0.25, 0.1637], ["Si", 0.25, 0.0, 0.1637], ["Si", 0.0, 0.75, 0.1637], ["Si", 0.25, 0.5, 0.1637], ["Si", 0.5, 0.25, 0.1637], ["Si", 0.75, 0.0, 0.1637], ["Si", 0.5, 0.75, 0.1637], ["Si", 0.75, 0.5, 0.1637], ["Si", 0.125, 0.125, 0.1228], ["Si", 0.375, 0.375, 0.1228], ["Si", 0.125, 0.625, 0.1228], ["Si", 0.375, 0.875, 0.1228], ["Si", 0.625, 0.125, 0.1228], ["Si", 0.875, 0.375, 0.1228], ["Si", 0.625, 0.625, 0.1228], ["Si", 0.875, 0.875, 0.1228], ["Si", 0.9962, 0.9973, 0.081], ["Si", 0.2522, 0.2491, 0.0841], ["Si", 0.9999, 0.4969, 0.0785], ["Si", 0.2451, 0.7461, 0.0813], ["Si", 0.5041, 0.9985, 0.0829], ["Si", 0.7558, 0.2425, 0.08], ["Si", 0.4997, 0.5045, 0.0807], ["Si", 0.7501, 0.7427, 0.0796], ["Si", 0.1296, 0.3609, 0.0403], ["Si", 0.3785, 0.1255, 0.0448], ["Si", 0.1111, 0.8621, 0.0403], ["Si", 0.3647, 0.6235, 0.0382], ["Si", 0.6265, 0.3707, 0.0429], ["Si", 0.8771, 0.1132, 0.0349], ["Si", 0.6142, 0.8663, 0.0404], ["Si", 0.8692, 0.6144, 0.0346], ["Si", 0.0513, 0.1992, 0.9991], ["Si", 0.2483, 0.9953, 0.0098], ["Si", 0.9736, 0.758, 0.9916], ["Si", 0.2695, 0.4654, 0.998], ["Si", 0.4845, 0.2663, 0.0029], ["Si", 0.7557, 0.9638, 0.9981], ["Si", 0.446, 0.7891, 0.9994], ["Si", 0.7406, 0.4783, 0.9943], ["O", 0.5777, 0.6671, 0.427], ["Si", 0.5031, 0.7142, 0.6504], ["Si", 0.4381, 0.1386, 0.5836], ["Si", 0.3602, 0.1574, 0.8696], ["O", 0.3808, 0.6747, 0.8144], ["O", 0.1768, 0.5641, 0.8677], ["O", 0.7821, 0.502, 0.866], ["O", 0.66, 0.0684, 0.8056], ["Sc", 0.1992, 0.6117, 0.81], ["Sc", 0.2723, 0.3969, 0.566], ["O", 0.9919, 0.2507, 0.4847], ["O", 0.907, 0.8941, 0.5245], ["O", 0.8285, 0.2211, 0.7031], ["O", 0.2608, 0.598, 0.4957], ["O", 0.2203, 0.5039, 0.9539], ["Sc", 0.5998, 0.9741, 0.6341], ["O", 0.5799, 0.2858, 0.7059], ["O", 0.9722, 0.1146, 0.5522], ["O", 0.4638, 0.5357, 0.9098], ["O", 0.1754, 0.5704, 0.5654], ["O", 0.1119, 0.2969, 0.5519], ["O", 0.5601, 0.2132, 0.9665], ["O", 0.484, 0.0685, 0.5381], ["O", 0.2767, 0.2827, 0.8798], ["O", 0.4491, 0.4596, 0.7442], ["O", 0.424, 0.017, 0.6124], ["Si", 0.8841, 0.2904, 0.9355], ["O", 0.1688, 0.2396, 0.802], ["O", 0.4854, 0.7381, 0.9552], ["Sc", 0.0498, 0.7043, 0.8875], ["O", 0.0397, 0.7247, 0.8198], ["O", 0.4455, 0.1031, 0.9028], ["Sc", 0.7943, 0.3446, 0.8406], ["O", 0.6719, 0.1119, 0.6587], ["Si", 0.0994, 0.9292, 0.729], ["O", 0.542, 0.2374, 0.5924], ["Sc", 0.2984, 0.4667, 0.903], ["O", 0.4463, 0.1817, 0.8274], ["O", 0.6797, 0.5127, 0.5658], ["O", 0.8601, 0.8601, 0.9795], ["O", 0.7002, 0.944, 0.873], ["O", 0.3066, 0.2059, 0.5793], ["O", 0.0448, 0.264, 0.7339], ["O", 0.7872, 0.3114, 0.4511], ["O", 0.3047, 0.2313, 0.4507], ["O", 0.5649, 0.8582, 0.8105], ["Si", 0.9729, 0.1859, 0.6992], ["Si", 0.0744, 0.3324, 0.7778], ["O", 0.6133, 0.8865, 0.5785], ["O", 0.8208, 0.4066, 0.9602], ["O", 0.7041, 0.3567, 0.6454], ["Si", 0.6015, 0.1967, 0.8234], ["O", 0.0128, 0.0269, 0.701], ["O", 0.6799, 0.9695, 0.9552], ["O", 0.8752, 0.9568, 0.6022], ["O", 0.1486, 0.0104, 0.6132], ["Sc", 0.0797, 0.2645, 0.8614], ["O", 0.9231, 0.9172, 0.4224], ["Sc", 0.6086, 0.7019, 0.5531], ["O", 0.4905, 0.6512, 0.5084], ["O", 0.1339, 0.8628, 0.8859], ["O", 0.502, 0.6012, 0.6827], ["O", 0.0463, 0.9658, 0.8208], ["Si", 0.6895, 0.9332, 0.8239], ["Si", 0.3987, 0.5367, 0.4955], ["O", 0.1317, 0.6333, 0.4205], ["Si", 0.0671, 0.1883, 0.5213], ["Si", 0.6094, 0.9734, 0.5385], ["Sc", 0.3429, 0.1027, 0.4883], ["Sc", 0.2955, 0.1208, 0.7836], ["Sc", 0.7675, 0.8494, 0.9173], ["O", 0.841, 0.7444, 0.4632], ["O", 0.3798, 0.3658, 0.9877], ["O", 0.6049, 0.8665, 0.5051], ["Sc", 0.6265, 0.1236, 0.9204], ["O", 0.5489, 0.6774, 0.7588], ["O", 0.6624, 0.2199, 0.8679], ["O", 0.3233, 0.6729, 0.7276], ["O", 0.8601, 0.4339, 0.5177], ["O", 0.0169, 0.267, 0.9574], ["O", 0.736, 0.0538, 0.5407], ["Sc", 0.0126, 0.9253, 0.6391], ["O", 0.9731, 0.4692, 0.4497], ["O", 0.1512, 0.8216, 0.6952], ["O", 0.9612, 0.3254, 0.8105], ["O", 0.9191, 0.534, 0.5899], ["O", 0.4535, 0.9936, 0.4519], ["O", 0.8546, 0.7308, 0.876], ["Sc", 0.0738, 0.5815, 0.6138], ["Si", 0.8713, 0.0034, 0.5559], ["Si", 0.7363, 0.6378, 0.8673], ["O", 0.8208, 0.8735, 0.807], ["O", 0.3465, 0.8988, 0.9879], ["O", 0.0611, 0.1037, 0.8835], ["Si", 0.698, 0.2453, 0.678], ["O", 0.6585, 0.3106, 0.7997], ["O", 0.3227, 0.7822, 0.4425], ["Si", 0.4452, 0.326, 0.7213], ["O", 0.3448, 0.3584, 0.6845], ["O", 0.0962, 0.7689, 0.619], ["O", 0.6328, 0.6513, 0.8327], ["O", 0.0436, 0.7004, 0.5114], ["Si", 0.4599, 0.6005, 0.7304], ["O", 0.5306, 0.6636, 0.606], ["O", 0.0175, 0.2051, 0.6535], ["O", 0.1351, 0.4691, 0.777], ["O", 0.9268, 0.3251, 0.8896], ["O", 0.1753, 0.096, 0.5086], ["O", 0.3516, 0.7681, 0.6516], ["O", 0.5854, 0.8254, 0.6653], ["O", 0.6294, 0.141, 0.4245], ["Si", 0.2546, 0.7134, 0.6865], ["O", 0.0125, 0.7131, 0.9474], ["Si", 0.1268, 0.99, 0.8619], ["O", 0.7997, 0.1728, 0.9366], ["Si", 0.97, 0.8492, 0.8027], ["O", 0.6624, 0.6856, 0.9092], ["Sc", 0.1224, 0.1992, 0.6069], ["O", 0.1189, 0.1049, 0.4188], ["O", 0.4331, 0.4886, 0.4506], ["O", 0.4013, 0.4243, 0.5266], ["Si", 0.9056, 0.756, 0.5072], ["Si", 0.2885, 0.4438, 0.6504], ["O", 0.1552, 0.0935, 0.9862], ["O", 0.2109, 0.9936, 0.7503], ["O", 0.1701, 0.3915, 0.6249], ["O", 0.6281, 0.5519, 0.9718], ["Sc", 0.4939, 0.792, 0.4615], ["Sc", 0.5815, 0.4096, 0.6073], ["O", 0.2648, 0.0515, 0.8479], ["Si", 0.1828, 0.6743, 0.5289], ["Si", 0.5228, 0.7142, 0.8063], ["Sc", 0.2598, 0.8696, 0.601], ["O", 0.3894, 0.4563, 0.6147], ["O", 0.0003, 0.8515, 0.7544], ["O", 0.215, 0.5783, 0.665], ["O", 0.2495, 0.7955, 0.5474], ["Si", 0.8233, 0.5279, 0.5536], ["O", 0.8095, 0.6731, 0.5354], ["Si", 0.9023, 0.367, 0.4763], ["Si", 0.5522, 0.6186, 0.9363], ["O", 0.384, 0.2182, 0.746]]}, "structure_after_r2scan": {"lattice_angstrom": [[10.88, 0.0, 0.0], [0.0, 10.88, 0.0], [0.0, 0.0, 33.23]], "sites_fractional": [["Si", 0.0107, 0.0127, 0.3983], ["Si", 0.2239, 0.2088, 0.4086], ["Si", 0.0277, 0.5271, 0.409], ["Si", 0.2341, 0.7305, 0.4071], ["Si", 0.524, 0.0362, 0.4094], ["Si", 0.725, 0.245, 0.4098], ["Si", 0.5018, 0.5398, 0.4114], ["Si", 0.8235, 0.8006, 0.4165], ["Si", 0.1286, 0.3729, 0.3717], ["Si", 0.3778, 0.1267, 0.3662], ["Si", 0.1334, 0.8746, 0.3649], ["Si", 0.3698, 0.6266, 0.3648], ["Si", 0.6191, 0.392, 0.3724], ["Si", 0.87, 0.1405, 0.3674], ["Si", 0.6416, 0.8784, 0.3766], ["Si", 0.8836, 0.6375, 0.3711], ["Si", 0.0021, 0.257, 0.3274], ["Si", 0.2562, 0.0006, 0.3255], ["Si", 0.0036, 0.7519, 0.326], ["Si", 0.2487, 0.495, 0.3269], ["Si", 0.5027, 0.2598, 0.3282], ["Si", 0.7508, 0.0027, 0.3287], ["Si", 0.5075, 0.7563, 0.3298], ["Si", 0.7526, 0.5071, 0.33], ["Si", 0.125, 0.125, 0.2865], ["Si", 0.375, 0.375, 0.2865], ["Si", 0.125, 0.625, 0.2865], ["Si", 0.375, 0.875, 0.2865], ["Si", 0.625, 0.125, 0.2865], ["Si", 0.875, 0.375, 0.2865], ["Si", 0.625, 0.625, 0.2865], ["Si", 0.875, 0.875, 0.2865], ["Si", 0.0, 0.0, 0.2456], ["Si", 0.25, 0.25, 0.2456], ["Si", 0.0, 0.5, 0.2456], ["Si", 0.25, 0.75, 0.2456], ["Si", 0.5, 0.0, 0.2456], ["Si", 0.75, 0.25, 0.2456], ["Si", 0.5, 0.5, 0.2456], ["Si", 0.75, 0.75, 0.2456], ["Si", 0.125, 0.375, 0.2046], ["Si", 0.375, 0.125, 0.2046], ["Si", 0.125, 0.875, 0.2046], ["Si", 0.375, 0.625, 0.2046], ["Si", 0.625, 0.375, 0.2046], ["Si", 0.875, 0.125, 0.2046], ["Si", 0.625, 0.875, 0.2046], ["Si", 0.875, 0.625, 0.2046], ["Si", 0.0, 0.25, 0.1637], ["Si", 0.25, 0.0, 0.1637], ["Si", 0.0, 0.75, 0.1637], ["Si", 0.25, 0.5, 0.1637], ["Si", 0.5, 0.25, 0.1637], ["Si", 0.75, 0.0, 0.1637], ["Si", 0.5, 0.75, 0.1637], ["Si", 0.75, 0.5, 0.1637], ["Si", 0.125, 0.125, 0.1228], ["Si", 0.375, 0.375, 0.1228], ["Si", 0.125, 0.625, 0.1228], ["Si", 0.375, 0.875, 0.1228], ["Si", 0.625, 0.125, 0.1228], ["Si", 0.875, 0.375, 0.1228], ["Si", 0.625, 0.625, 0.1228], ["Si", 0.875, 0.875, 0.1228], ["Si", 0.996, 0.9967, 0.0811], ["Si", 0.2517, 0.2498, 0.0843], ["Si", 0.9997, 0.4966, 0.079], ["Si", 0.2446, 0.7463, 0.0815], ["Si", 0.5034, 0.9993, 0.0834], ["Si", 0.7559, 0.2435, 0.0801], ["Si", 0.5003, 0.5044, 0.081], ["Si", 0.7496, 0.7433, 0.08], ["Si", 0.1284, 0.362, 0.0405], ["Si", 0.3779, 0.1261, 0.0456], ["Si", 0.1106, 0.8619, 0.0405], ["Si", 0.3651, 0.6235, 0.0388], ["Si", 0.626, 0.3709, 0.0428], ["Si", 0.877, 0.114, 0.035], ["Si", 0.6134, 0.8671, 0.0411], ["Si", 0.8691, 0.6146, 0.0352], ["Si", 0.0519, 0.1994, 0.9998], ["Si", 0.2482, 0.9961, 0.0112], ["Si", 0.9729, 0.7576, 0.9929], ["Si", 0.2699, 0.4656, 0.9992], ["Si", 0.4828, 0.2657, 0.0039], ["Si", 0.7556, 0.9629, 0.9991], ["Si", 0.4455, 0.7899, 0.0008], ["Si", 0.7415, 0.4803, 0.9953], ["O", 0.5734, 0.6628, 0.4276], ["Si", 0.4854, 0.7205, 0.6488], ["Si", 0.4182, 0.1286, 0.5811], ["Si", 0.3571, 0.1545, 0.8696], ["O", 0.3787, 0.6727, 0.8152], ["O", 0.1737, 0.5618, 0.8685], ["O", 0.7627, 0.4953, 0.8705], ["O", 0.6573, 0.0663, 0.8064], ["Sc", 0.1952, 0.6096, 0.8112], ["Sc", 0.2599, 0.3973, 0.5648], ["O", 0.9788, 0.249, 0.4847], ["O", 0.8991, 0.8924, 0.5254], ["O", 0.8154, 0.2244, 0.7016], ["O", 0.2536, 0.5885, 0.4968], ["O", 0.2186, 0.5033, 0.9549], ["Sc", 0.578, 0.9833, 0.6334], ["O", 0.5709, 0.3082, 0.7072], ["O", 0.9616, 0.1159, 0.5529], ["O", 0.4616, 0.533, 0.9115], ["O", 0.1645, 0.5703, 0.5656], ["O", 0.0998, 0.2981, 0.5512], ["O", 0.5551, 0.21, 0.967], ["O", 0.4684, 0.0635, 0.5358], ["O", 0.2735, 0.2799, 0.8799], ["O", 0.4317, 0.4711, 0.745], ["O", 0.3983, 0.0054, 0.6087], ["Si", 0.883, 0.2909, 0.9368], ["O", 0.1601, 0.2386, 0.8021], ["O", 0.4826, 0.7373, 0.9565], ["Sc", 0.0469, 0.7015, 0.8891], ["O", 0.0372, 0.7234, 0.82], ["O", 0.4433, 0.0988, 0.9022], ["Sc", 0.7873, 0.3433, 0.8426], ["O", 0.6399, 0.1118, 0.6659], ["Si", 0.0886, 0.9337, 0.7284], ["O", 0.5314, 0.213, 0.5935], ["Sc", 0.2969, 0.4647, 0.9046], ["O", 0.4419, 0.1795, 0.8272], ["O", 0.6672, 0.5129, 0.5661], ["O", 0.8587, 0.8584, 0.9802], ["O", 0.7022, 0.9439, 0.8741], ["O", 0.2932, 0.2068, 0.5797], ["O", 0.0299, 0.2652, 0.735], ["O", 0.7774, 0.3138, 0.4505], ["O", 0.2974, 0.2289, 0.4513], ["O", 0.5617, 0.857, 0.8132], ["Si", 0.9603, 0.189, 0.6991], ["Si", 0.0649, 0.3324, 0.7787], ["O", 0.6035, 0.8937, 0.5789], ["O", 0.8247, 0.4071, 0.9624], ["O", 0.6866, 0.3471, 0.6424], ["Si", 0.5972, 0.1942, 0.8239], ["O", 0.9991, 0.0301, 0.7014], ["O", 0.68, 0.967, 0.9558], ["O", 0.8624, 0.96, 0.6022], ["O", 0.1325, 0.01, 0.6136], ["Sc", 0.0765, 0.2655, 0.8626], ["O", 0.9205, 0.917, 0.4241], ["Sc", 0.5966, 0.7056, 0.5526], ["O", 0.4823, 0.6515, 0.5083], ["O", 0.1289, 0.8621, 0.8861], ["O", 0.4868, 0.6099, 0.6822], ["O", 0.0429, 0.9647, 0.821], ["Si", 0.6874, 0.9322, 0.8253], ["Si", 0.3948, 0.5336, 0.4962], ["O", 0.1278, 0.6322, 0.4225], ["Si", 0.0558, 0.1885, 0.5208], ["Si", 0.5991, 0.9742, 0.5376], ["Sc", 0.3278, 0.0904, 0.4843], ["Sc", 0.2886, 0.1228, 0.7835], ["Sc", 0.7661, 0.8462, 0.9186], ["O", 0.8315, 0.7446, 0.4632], ["O", 0.3799, 0.3666, 0.9881], ["O", 0.5956, 0.8628, 0.506], ["Sc", 0.6237, 0.1214, 0.9217], ["O", 0.5385, 0.6863, 0.7578], ["O", 0.657, 0.2173, 0.8684], ["O", 0.3095, 0.6832, 0.727], ["O", 0.8474, 0.4336, 0.5171], ["O", 0.0169, 0.2638, 0.9573], ["O", 0.726, 0.0547, 0.5392], ["Sc", 0.9992, 0.9217, 0.639], ["O", 0.9686, 0.469, 0.4505], ["O", 0.1357, 0.8258, 0.6937], ["O", 0.9543, 0.3268, 0.8121], ["O", 0.9059, 0.531, 0.5897], ["O", 0.4511, 0.9896, 0.4506], ["O", 0.8507, 0.7225, 0.877], ["Sc", 0.0607, 0.5793, 0.6134], ["Si", 0.8603, 0.0037, 0.5555], ["Si", 0.729, 0.6347, 0.8678], ["O", 0.8177, 0.8709, 0.8081], ["O", 0.3464, 0.8995, 0.9891], ["O", 0.0575, 0.1037, 0.8834], ["Si", 0.6802, 0.2479, 0.6792], ["O", 0.6537, 0.3089, 0.8005], ["O", 0.314, 0.7809, 0.4449], ["Si", 0.4328, 0.337, 0.7223], ["O", 0.3305, 0.364, 0.6858], ["O", 0.0824, 0.7674, 0.6184], ["O", 0.6345, 0.6475, 0.8302], ["O", 0.0334, 0.6968, 0.511], ["Si", 0.446, 0.6108, 0.73], ["O", 0.5097, 0.6732, 0.6042], ["O", 0.0091, 0.2102, 0.6541], ["O", 0.1272, 0.4683, 0.778], ["O", 0.9236, 0.3268, 0.8906], ["O", 0.1645, 0.095, 0.5099], ["O", 0.3346, 0.7726, 0.6506], ["O", 0.5658, 0.8336, 0.6637], ["O", 0.6258, 0.1392, 0.4247], ["Si", 0.2398, 0.7174, 0.6853], ["O", 0.0106, 0.7124, 0.9481], ["Si", 0.1229, 0.9892, 0.8621], ["O", 0.7959, 0.1752, 0.9372], ["Si", 0.967, 0.8477, 0.8033], ["O", 0.6513, 0.6907, 0.9075], ["Sc", 0.1073, 0.1975, 0.6058], ["O", 0.1173, 0.102, 0.4202], ["O", 0.4311, 0.4835, 0.4518], ["O", 0.4009, 0.4257, 0.5296], ["Si", 0.896, 0.755, 0.5068], ["Si", 0.2782, 0.4449, 0.6499], ["O", 0.1557, 0.0943, 0.9871], ["O", 0.2022, 0.9988, 0.7487], ["O", 0.1599, 0.394, 0.6241], ["O", 0.6341, 0.5556, 0.9708], ["Sc", 0.489, 0.7907, 0.4599], ["Sc", 0.5671, 0.3933, 0.6026], ["O", 0.2605, 0.0504, 0.8475], ["Si", 0.1728, 0.6706, 0.5279], ["Si", 0.52, 0.7138, 0.8065], ["Sc", 0.2441, 0.8698, 0.5992], ["O", 0.3815, 0.4502, 0.6146], ["O", 0.9948, 0.8529, 0.7548], ["O", 0.2049, 0.5807, 0.6644], ["O", 0.2377, 0.7935, 0.5458], ["Si", 0.8105, 0.5275, 0.553], ["O", 0.7997, 0.6732, 0.5356], ["Si", 0.8924, 0.3681, 0.4756], ["Si", 0.5497, 0.6197, 0.937], ["O", 0.3773, 0.2253, 0.7469]]}, "definitions": "The barrier for holes is the channel's valence edge less the insulator's, and that for electrons is the insulator's conduction edge less the channel's. By our own rule, the glass's valence edge passes over one filled level for every 20 anions, which in oxides usually puts it 0.2 to 0.7 eV under the highest, and with nitrogen can put it further. Its conduction edge passes over up to as many empty levels that are spread over fewer than ten atoms.", "run_times": ["r²SCAN and HSE06 on the channel's crystal in our DFT code (8 atoms): 26 s on 16 vCPUs (Intel Xeon).", "melt, quench and vibrations of the glass with PET-MAD, 6 runs (112 atoms): 978 to 3,005 s each on 4 vCPUs (AMD EPYC, Intel Xeon).", "r²SCAN relaxation of the glass in our DFT code, 6 runs (112 atoms): 117 to 459 s each on 16 vCPUs (AMD EPYC).", "levels of the glass in our DFT code, once with HSE06 and twice with dielectric-dependent PBE0, 6 runs (112 atoms): 226 to 379 s each on 16 vCPUs (AMD EPYC, Intel Xeon).", "melt and quench of the insulator on the channel with PET-MAD, 10 runs (230 atoms): 698 to 2,153 s each on 16 vCPUs (AMD EPYC, Intel Xeon).", "r²SCAN relaxation of the stack in our DFT code, 10 runs (230 atoms): 158 to 344 s each on 16 vCPUs (AMD EPYC, Intel Xeon)."]}